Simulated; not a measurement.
{"formula": "AlSeBr7", "space_group": "Pc", "property": "effective masses", "method": {"name": "r²SCAN+rVV10 without spin–orbit coupling or phonons, as the bare bands' conductivity masses, averaged over each edge's carriers at 300 K", "program": "The DFT code and BoltzTraP2 26.3.1"}, "notes": ["A carrier's mass is the harmonic mean over directions.", "The distance to the next band is the least at one k-point, among the states within 0.1 eV of the edge.", "Values are capped at 50 mₑ. A heavier mass is only rough, and the interpolation's noise can make it far too light.", "Coordinates of k are in the reciprocal axes of the conventional cell.", "The remaining notes are on the crystal's structure and ground state.", "In a crystal of molecules, the gap in r²SCAN+rVV10 was typically 35 to 45% narrower than by G₀W₀ in our tests."], "caution": "Some of these results are doubtful; see the notes after them.", "values": {"electron_mass_mₑ": 2.4, "electron_masses_by_direction_mₑ": {"along b": 1.5, "along a": 1.8, "normal to the ab plane": "over 50"}, "electron_density_of_states_mass_mₑ": 6.3, "effective_density_of_conduction_states_at_300_K_per_cm3": 4e+20, "conduction_bottom_at": "near k = (0.22, 0.3, 0.38)", "distance_to_the_next_conduction_band_eV": 0.0, "hole_mass_mₑ": 5.7, "hole_masses_by_direction_mₑ": {"at 27° from [101]": 2.5, "at 15° from [10−1]": 13, "along b": 17}, "hole_density_of_states_mass_mₑ": 9.2, "effective_density_of_valence_states_at_300_K_per_cm3": 7e+20, "valence_top_at": "zone-boundary point k = (0.5, 0.5, 0)", "distance_to_the_next_valence_band_eV": 0.0}, "structure": {"cell": {"a": 6.518, "b": 6.451, "c": 14.577, "beta": 100.82}, "sites": [["Al", "2a", 0, 0.0077, 0], ["Se", "2a", 0.2798, 0.4243, 0.1636], ["Br", "2a", 0.1295, 0.3717, 0.7658], ["Br", "2a", 0.3354, 0.125, 1.0008], ["Br", "2a", 0.4755, 0.1948, 0.271], ["Br", "2a", 0.5508, 0.3637, 0.6339], ["Br", "2a", 0.7816, 0.15, 0.8721], ["Br", "2a", 0.904, 0.1239, 0.1368], ["Br", "2a", 0.9749, 0.348, 0.4909]], "relaxed_in": "r²SCAN+rVV10", "starting_structure": "a measured one from the Crystallography Open Database"}, "ground_state": {"method": "r²SCAN+rVV10", "program": "dft", "energy_above_hull_meV_per_atom": 0, "magnetic_order": "none"}, "notes_on_the_results": {"notes": ["Electrons, whose edge lies at a point near k = (0.22, 0.3, 0.38): 1.49 mₑ along b, 1.75 along a and 73 normal to the ab plane, with a harmonic mean of 2.39. Their density-of-states mass, with all bands and valleys, is 6.29 mₑ. At the edge's own wavevector, the next band lies 0.29 eV higher. Among the states within 0.1 eV of the edge, that vertical distance falls to zero."], "on_the_method": {"known_error": "We have no test on crystals of molecules or on bands as narrow as its holes', whose masses depend strongly on the functional, and whose real carriers often hop as small polarons."}}, "run_times": {"this_property": ["r²SCAN+rVV10 single point with band energies, 6 runs (18 atoms, 18 k-points): from 13 s (bands at 33 k-points) to 84 s (bands at 320 k-points) on 16 vCPUs (AMD EPYC), summing to 4.7 min.", "r²SCAN+rVV10 single point with band energies (18 atoms, 18 k-points, bands at 2 k-points): 19 s on 4 vCPUs (AMD EPYC).", "BoltzTraP2, band interpolation and Boltzmann transport (18 atoms, 14 bands, 571 irreducible k-points): 15 s on 4 vCPUs (AMD EPYC).", "Together these used 78 vCPU-minutes."]}}